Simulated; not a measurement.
{"formula": "MgCdS2", "space_group": "Cm", "property": "lattice thermal conductivity", "of": {"temperature_K": 300}, "method": {"name": "the phonons' Boltzmann equation with three-phonon, four-phonon and isotope scattering, and wave-like tunnelling between branches, on forces from r²SCAN", "program": "The DFT code, phono3py 4.13 and FourPhonon 1.3, with our own scripts for the force constants", "known_error": "In our test of r²SCAN near 300 K on 44 crystals that are bonded in three dimensions, it lay typically 13% above single crystals' measured values and 50% above polycrystals', and one in ten was off by a factor of 2."}, "notes": ["Mg and Cd are ordered here on sites with like surroundings, over which a real sample may mix them at random. The conductivity is the ordered model's. Scattering by disorder is left out, so the disordered alloy's may be several times lower, above all where it mixes unlike masses.", "The conductivity is a mean over directions, for the perfect lattice as it is at 0 K, whether or not that survives to this temperature.", "The force constants were fitted to the forces in 178 randomly displaced supercells, with Born charges found by perturbation theory with r²SCAN.", "The strongest bonds set the cubic forces' share, which says little of a loosely held atom.", "The carriers' medians are weighted by the heat that each mode carries, and that of the free path needn't be the product of the other two. These medians follow whichever modes still carry the heat, so more scattering can raise them.", "Branches are counted from the lowest at each wavevector.", "The phonons' mesh has 1,350 wavevectors, and a listed mode's share of the heat is that of all its equivalent wavevectors together. The modes nearest Γ also stand for the longer waves that the mesh misses, so their shares, and those of the lowest frequencies, depend on the mesh.", "Tunnelling between branches is in the conductivity, and is left out of the shares of the heat and of the medians.", "The grains' walls are taken to scatter every phonon. The values by axis within one grain include tunnelling.", "An element's sites are numbered in the order in which the structure lists them.", "Wavevectors q are in the reciprocal axes of the conventional cell.", "The remaining notes are on the crystal's structure and ground state.", "The gap in r²SCAN is typically 20 to 30% too narrow, by our tests."], "structure": {"cell": {"a": 13.527, "b": 4.083, "c": 7.053, "beta": 100.11}, "sites": [["Mg", "2a", 0, 0, 0], ["Mg", "2a", 0.2528, 0, 0.754], ["Cd", "2a", 0.5027, 0, 0.5044], ["Cd", "2a", 0.7496, 0, 0.2451], ["S", "2a", 0.0692, 0, 0.7013], ["S", "2a", 0.3116, 0, 0.4454], ["S", "2a", 0.5583, 0, 0.178], ["S", "2a", 0.816, 0, 0.9287]], "relaxed_in": "r²SCAN", "starting_structure": "a calculated one from the Alexandria database"}, "values": {"conductivity_W_per_m_K": 8.1, "conductivity_by_axis_W_per_m_K": {"a": 7.0, "b": 9.9, "c": 7.4}, "isotopically_pure_conductivity_W_per_m_K": 8.3, "conductivity_in_100_nm_grains_W_per_m_K": 3.9, "conductivity_by_axis_within_one_100_nm_grain_W_per_m_K": {"a": 2.8, "b": 5.8, "c": 3.0}, "frequency_below_which_heat_is_carried_in_100_nm_grains_cm-1": {"50%": 53, "90%": 149}, "percent_of_heat_by_the_lowest_three_branches_in_100_nm_grains": 54, "lattice_thermal_diffusivity_mm2_per_s": 5.2, "isochoric_heat_capacity_MJ_per_m3_K": 1.56, "heat_carriers": {"median_free_path_nm": 130, "median_speed_km_per_s": 2.4, "median_lifetime_ps": 58, "percent_of_heat_capacity_that_carries_half_the_heat": 0.7}, "frequency_below_which_heat_is_carried_cm-1": {"50%": 35, "90%": 120}, "percent_of_heat_by_frequency_cm-1": {"0 to 20": 13, "20 to 40": 46, "40 to 60": 18, "60 to 80": 5, "80 to 100": 4, "100 to 120": 4, "120 to 140": 4, "140 to 160": 2, "over 160": 4}, "percent_of_heat_by_branch": {"1": 25, "2": 31, "3": 19, "4": 3, "5": 3, "6": 2, "7 to 24": 16}, "modes_that_carry_the_most_heat": [{"branch": 3, "at": "q = (1/5, 0, 0)", "equivalent_wavevectors": 2, "frequency_cm-1": 28, "speed_km_per_s": 5.2, "lifetime_ps": 190, "percent_of_heat": 3.5}, {"branch": 3, "at": "q = (0, 0, 1/9)", "equivalent_wavevectors": 2, "frequency_cm-1": 25, "speed_km_per_s": 4.8, "lifetime_ps": 160, "percent_of_heat": 2.7}, {"branch": 3, "at": "q = (0, 1/15, 0)", "equivalent_wavevectors": 2, "frequency_cm-1": 26, "speed_km_per_s": 4.4, "lifetime_ps": 140, "percent_of_heat": 2.2}, {"branch": 2, "at": "q = (0, 1/15, 1/9)", "equivalent_wavevectors": 4, "frequency_cm-1": 20, "speed_km_per_s": 3.3, "lifetime_ps": 160, "percent_of_heat": 2.2}, {"branch": 2, "at": "q = (0, 0, 1/9)", "equivalent_wavevectors": 2, "frequency_cm-1": 14, "speed_km_per_s": 2.6, "lifetime_ps": 400, "percent_of_heat": 2.1}, {"branch": 3, "at": "q = (0, 1/15, 1/9)", "equivalent_wavevectors": 4, "frequency_cm-1": 38, "speed_km_per_s": 4.7, "lifetime_ps": 66, "percent_of_heat": 1.9}, {"branch": 3, "at": "q = (1/5, 1/15, 0)", "equivalent_wavevectors": 4, "frequency_cm-1": 35, "speed_km_per_s": 4.3, "lifetime_ps": 72, "percent_of_heat": 1.7}, {"branch": 2, "at": "q = (0, 1/15, 0)", "equivalent_wavevectors": 2, "frequency_cm-1": 17, "speed_km_per_s": 3.1, "lifetime_ps": 220, "percent_of_heat": 1.7}], "heat_capacity_weighted_anharmonic_linewidth_percent_of_frequency": 1.3, "cubic_forces_at_classical_thermal_displacements_percent_of_harmonic": 22, "four_phonon_percent_of_heat_carrying_phonons_scattering": 14, "tunnelling_percent_of_conductivity": 1}, "ground_state": {"method": "r²SCAN", "program": "dft", "energy_above_hull_meV_per_atom": 17, "magnetic_order": "none"}, "notes_on_the_results": {"notes": ["The conductivity would be 17% higher without four-phonon scattering, and 2% lower in the relaxation-time approximation.", "Our own correction for the longest sound waves, which phono3py's mesh samples poorly, gives 13% of the conductivity.", "By the fitted force constants, the lowest optical mode at Γ is 47 cm⁻¹, moving the atoms mostly along b, with 83% of its kinetic energy on Cd (42% on Cd2 and 40% on Cd1) and 16% on S; and the lowest mode of the waves that double the cell, at the zone-boundary point q = (1, 0, 0), is 39 cm⁻¹, moving the atoms mostly along b, with 79% of its kinetic energy on Cd (40% on Cd2 and 39% on Cd1) and 19% on S. Under 40 cm⁻¹ the fit can be off by tens of cm⁻¹, and can hide a weak instability. A mode can be low because its atoms are heavy, so these shares needn't show which atom is held most loosely.", "A separate calculation of its harmonic spectrum, by frozen waves, found no imaginary mode at its own wavevectors."]}, "run_times": {"this_property": ["Drawing of randomly displaced supercells: 1 s on 4 vCPUs (Intel Xeon).", "r²SCAN single point, 96 runs: from 9 s (32 atoms, 12 k-points) to 32 s (40 atoms, 3×3×3 k-mesh) on 16 vCPUs (AMD EPYC), summing to 21 min.", "r²SCAN single point, 86 runs: from 10 s (24 atoms, 2×2×2 k-mesh) to 32 s (40 atoms, 6 k-points) on 4 vCPUs (AMD EPYC), summing to 29 min.", "r²SCAN DFPT permittivity and Born charges with their ground state (8 atoms, 80 k-points, further k-points of its own for the field's response): 27 s on 16 vCPUs (AMD EPYC).", "phono3py and FourPhonon, phonon Boltzmann transport with three-phonon scattering and randomly sampled four-phonon processes, after a fit of force constants to given forces (8 atoms, 1,350 three-phonon q-points): 5.7 min on 16 vCPUs (AMD EPYC).", "Together these used 9.2 vCPU-hours."]}}